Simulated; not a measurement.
{"formula": "Na2NHSO3", "space_group": "Pccn", "property": "spin–orbit splittings at the band edges", "method": {"name": "r²SCAN with spin–orbit coupling", "program": "dft", "known_error": "In our tests on 11 semiconductors with no atom heavier than tellurium, r²SCAN's split-off energies were typically 5% under the measured ones (in Carrier and Wei, arXiv:cond-mat/0403409), while its gaps are usually too narrow, and its spin splittings have had only one test against measurement (Sakano et al., arXiv:1205.3005)."}, "notes": ["The bands, and so the gap, were made self-consistent with spin–orbit coupling, with no atom moved.", "The crystal has an inversion, which with time reversal keeps every level twofold, so no band's spins are split.", "The remaining notes are on the crystal's structure and ground state.", "The gap in r²SCAN is typically 20 to 30% too narrow, by our tests."], "values": {"r²SCAN_gap_without_the_coupling_eV": 4.56, "r²SCAN_gap_with_the_coupling_eV": 4.56, "valence_top_at": "Γ", "conduction_bottom_at": "Γ", "valence_spin_splitting_meV": 0, "valence_spin_splitting_coefficient_α_eV_Å": 0, "conduction_spin_splitting_meV": 0, "conduction_spin_splitting_coefficient_α_eV_Å": 0}, "structure": {"cell": {"a": 8.1, "b": 16.697, "c": 5.8}, "sites": [["Na", "8e", 0.1088, 0.1686, 0.1347], ["Na", "8e", 0.1912, 0.5287, 0.3426], ["N", "8e", 0.0956, 0.6294, 0.0636], ["H", "8e", 0.18, 0.6713, 0.0144], ["S", "8e", 0.0317, 0.1184, 0.6376], ["O", "8e", 0.0372, 0.5723, 0.6636], ["O", "8e", 0.0943, 0.196, 0.7302], ["O", "8e", 0.1721, 0.073, 0.5385]], "relaxed_in": "r²SCAN", "starting_structure": "a calculated one from the Materials Project"}, "ground_state": {"method": "r²SCAN", "program": "dft", "energy_above_hull_meV_per_atom": 90, "magnetic_order": "none"}, "notes_on_the_results": {"notes": ["Without the coupling, neither edge is a threefold level that lies clear of the other bands, so no split-off energy is given."]}, "run_times": {"this_property": ["r²SCAN+SOC single point with band energies (64 atoms, 12 k-points, with a search for the band edges over many further k-points): 47 s on 16 vCPUs (Intel Xeon)."]}}